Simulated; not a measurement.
{"material": "amorphous Ge₀.₉Ta₀.₁O₂.₀₅ on GaN", "family": "amorphous insulators on GaN and silicon carbide", "design": {"channel": "GaN", "host": "Ge", "guest": "Ta", "share": 0.1, "nitrogen": 0}, "what": "one cell of amorphous Ge₀.₉Ta₀.₁O₂.₀₅", "formula": "Ta4Ge33O76", "method": "Quenched from the melt with the learned potential PET-MAD, which also gave the vibrations, and relaxed with its cell in r²SCAN (our DFT code). The gap with vibrations is from one snapshot, so its difference from the gap at rest is noisy. A gap is at Γ. It passes over one filled level for every 20 anions, and up to as many empty ones that are spread over fewer than ten atoms. The optical permittivity is from r²SCAN in VASP.", "check_against_measurements": {"summary": "Barriers for holes were compared with 18 photoemission values from three groups, mostly of simple oxides on GaN. A change of insulator within one group's values was 0.63 eV off, against 1.03 eV for predicting no change, but among the metal oxides alone it was hardly better than predicting no change. Barriers for electrons failed the same check (1.6 eV off, no better than no change), and oxynitrides, the interface's own dipole and the other properties are unchecked.", "properties": {"barrier for holes": {"bar": "missed, with an error in a change of 0.63 eV, where 0.5 was allowed and predicting no change gives 1.03", "least_change_taken_as_resolved": "0.65 eV"}}, "failed": {"barrier for electrons": "an error in a change of 1.63 eV, against a bar of 0.50 and 1.60 for predicting no change"}}, "known_limit": "Against 12 measured cases on GaN and SiC, ten of this method's conduction edges were within about 0.8 eV, as often high as low. MgO's was about 3 eV too low, and that of an oxide of Al and Ti 1.5 eV too high. So a change in the barrier for electrons between insulators was no better than predicting none.", "caveats": ["By our own rule, a cell is partly crystallised if its cations' strongest Bragg peak is over half a perfect crystal's. Glassy ones have 0.15 to 0.4 of it, and some lie between.", "The hybrid's gaps of these glasses can miss those of real films by about 2 eV either way. Silica's is 9.9 eV against a measured 8.9 (Afanas'ev and Stesmans, 2000), and MgO's barriers on GaN are 2.3 eV for holes and 0.1 for electrons, against a measured 1.2 and 2.8 (Supardan and colleagues, 2019)."], "quench_ps": 14.4, "partly_crystallised": false, "density_g_cm3": 3.967, "optical_permittivity_zz": 2.672, "gap_ev": {"r2scan": 3.776, "hse06": 4.954, "dielectric_dependent_pbe0": 7.034, "dielectric_dependent_pbe0_with_vibrations": 6.548}, "cations": {"Ge": {"anions_around": 4.03, "median_bond_angstrom": 1.745}, "Ta": {"anions_around": 5.25, "median_bond_angstrom": 1.931}}, "largest_force_left_ev_angstrom": 0.043, "structure_from_learned_potential": {"lattice_angstrom": [[12.197, 0.0, 0.0], [0.0, 12.197, 0.0], [0.0, 0.0, 12.197]], "sites_fractional": [["Ge", 0.0572, 0.0827, 0.2891], ["O", 0.1229, 0.7294, 0.1595], ["O", 0.5721, 0.797, 0.4845], ["O", 0.6414, 0.3734, 0.6892], ["O", 0.3669, 0.6534, 0.5385], ["Ge", 0.1559, 0.4773, 0.664], ["Ge", 0.8863, 0.39, 0.2392], ["O", 0.4406, 0.6932, 0.3139], ["O", 0.9411, 0.3365, 0.5993], ["O", 0.6283, 0.6027, 0.3438], ["O", 0.5611, 0.1262, 0.5297], ["Ge", 0.7915, 0.1581, 0.246], ["Ta", 0.1007, 0.8783, 0.1145], ["O", 0.2615, 0.2698, 0.8474], ["O", 0.1554, 0.19, 0.2872], ["O", 0.2176, 0.7684, 0.8383], ["Ta", 0.1932, 0.6628, 0.4725], ["O", 0.173, 0.4937, 0.1425], ["O", 0.5882, 0.5688, 0.5556], ["Ge", 0.4606, 0.6307, 0.1883], ["O", 0.4922, 0.4894, 0.198], ["O", 0.8824, 0.6618, 0.6107], ["Ge", 0.7636, 0.5747, 0.3646], ["Ge", 0.9287, 0.7173, 0.4878], ["O", 0.5225, 0.2593, 0.1554], ["O", 0.5483, 0.0221, 0.1035], ["O", 0.1826, 0.5169, 0.5305], ["O", 0.9932, 0.8663, 0.0244], ["O", 0.7738, 0.0739, 0.1334], ["O", 0.1674, 0.2571, 0.0589], ["O", 0.7679, 0.6363, 0.0307], ["Ge", 0.5039, 0.7454, 0.8268], ["Ge", 0.5647, 0.4309, 0.5792], ["O", 0.9776, 0.1261, 0.7173], ["O", 0.3811, 0.2324, 0.6316], ["O", 0.9638, 0.8568, 0.4909], ["Ge", 0.6492, 0.2142, 0.4632], ["Ge", 0.2976, 0.1902, 0.2956], ["O", 0.1619, 0.3349, 0.6591], ["Ge", 0.4269, 0.3682, 0.1686], ["O", 0.8322, 0.5209, 0.2488], ["O", 0.0421, 0.6515, 0.4319], ["O", 0.1469, 0.7189, 0.622], ["Ge", 0.4171, 0.1262, 0.5414], ["Ge", 0.381, 0.572, 0.6611], ["O", 0.4259, 0.4422, 0.617], ["O", 0.0825, 0.9244, 0.7185], ["Ge", 0.2135, 0.6237, 0.1892], ["Ge", 0.4632, 0.1357, 0.1081], ["Ge", 0.0806, 0.9037, 0.4217], ["Ta", 0.5218, 0.6705, 0.4484], ["O", 0.3373, 0.3271, 0.2738], ["Ge", 0.8662, 0.3637, 0.483], ["O", 0.6982, 0.0227, 0.9168], ["O", 0.3354, 0.6457, 0.1184], ["Ge", 0.44, 0.9737, 0.7333], ["Ge", 0.5992, 0.3698, 0.8278], ["Ge", 0.1138, 0.7865, 0.7426], ["O", 0.7816, 0.2434, 0.5259], ["Ge", 0.6506, 0.1194, 0.824], ["O", 0.0771, 0.0565, 0.1294], ["O", 0.233, 0.6132, 0.3299], ["O", 0.7833, 0.4782, 0.4749], ["O", 0.636, 0.4849, 0.9031], ["O", 0.8217, 0.7009, 0.3961], ["O", 0.194, 0.8208, 0.4316], ["O", 0.3483, 0.1378, 0.4181], ["O", 0.0853, 0.0457, 0.4319], ["O", 0.4208, 0.1622, 0.9734], ["O", 0.0291, 0.5081, 0.7196], ["O", 0.7154, 0.8599, 0.0757], ["O", 0.351, 0.1043, 0.1917], ["O", 0.1158, 0.0713, 0.9052], ["O", 0.8732, 0.3136, 0.8089], ["O", 0.5847, 0.3436, 0.4638], ["Ge", 0.2983, 0.859, 0.9128], ["O", 0.4197, 0.7872, 0.936], ["O", 0.4709, 0.6242, 0.7603], ["Ta", 0.8698, 0.2251, 0.6874], ["O", 0.7452, 0.1363, 0.7165], ["O", 0.9476, 0.2039, 0.9866], ["O", 0.6858, 0.1433, 0.3439], ["O", 0.2346, 0.8987, 0.0335], ["O", 0.263, 0.5405, 0.7374], ["O", 0.5249, 0.0841, 0.7689], ["O", 0.6319, 0.7348, 0.8883], ["O", 0.7802, 0.2973, 0.2133], ["O", 0.6491, 0.2483, 0.8879], ["O", 0.5085, 0.8492, 0.7281], ["O", 0.9449, 0.3528, 0.3668], ["O", 0.0568, 0.9257, 0.272], ["Ge", 0.3755, 0.2915, 0.9295], ["Ge", 0.6821, 0.9965, 0.0572], ["O", 0.0521, 0.4127, 0.9442], ["O", 0.3309, 0.9712, 0.8278], ["O", 0.5583, 0.6992, 0.1139], ["O", 0.4581, 0.3611, 0.836], ["Ge", 0.1092, 0.3894, 0.0762], ["O", 0.9895, 0.3586, 0.149], ["Ge", 0.6639, 0.7353, 0.0287], ["Ge", 0.2595, 0.2442, 0.7059], ["Ge", 0.938, 0.6169, 0.7345], ["Ge", 0.9276, 0.339, 0.9412], ["O", 0.3901, 0.9997, 0.6021], ["O", 0.9219, 0.1301, 0.2969], ["O", 0.8301, 0.5616, 0.8088], ["O", 0.3556, 0.3781, 0.0423], ["Ge", 0.0778, 0.1499, 0.0189], ["O", 0.8287, 0.4206, 0.0018], ["O", 0.2017, 0.1146, 0.6875], ["Ge", 0.0982, 0.0566, 0.7637], ["Ge", 0.7681, 0.5326, 0.9334], ["O", 0.9968, 0.7279, 0.8016]]}, "structure_after_r2scan": {"lattice_angstrom": [[12.565, 0.058, 0.074], [0.058, 12.19, -0.223], [0.074, -0.223, 11.857]], "sites_fractional": [["Ge", 0.053, 0.0793, 0.2965], ["O", 0.1272, 0.735, 0.1457], ["O", 0.5679, 0.802, 0.5038], ["O", 0.6325, 0.3719, 0.6856], ["O", 0.364, 0.6534, 0.5377], ["Ge", 0.1613, 0.4721, 0.6549], ["Ge", 0.8831, 0.3902, 0.2287], ["O", 0.447, 0.7126, 0.3169], ["O", 0.9372, 0.3149, 0.5915], ["O", 0.6287, 0.61, 0.3549], ["O", 0.554, 0.1266, 0.5038], ["Ge", 0.8038, 0.1532, 0.2364], ["Ta", 0.1025, 0.8836, 0.1044], ["O", 0.2768, 0.2657, 0.8528], ["O", 0.1451, 0.188, 0.2979], ["O", 0.2391, 0.7785, 0.8301], ["Ta", 0.1955, 0.655, 0.4649], ["O", 0.1877, 0.5103, 0.0891], ["O", 0.5757, 0.5731, 0.5649], ["Ge", 0.4544, 0.6349, 0.1923], ["O", 0.46, 0.4969, 0.2331], ["O", 0.893, 0.6764, 0.6231], ["Ge", 0.7569, 0.569, 0.3747], ["Ge", 0.9357, 0.7099, 0.4888], ["O", 0.5099, 0.2657, 0.1868], ["O", 0.5485, 0.0339, 0.1301], ["O", 0.1962, 0.5081, 0.5191], ["O", 0.0057, 0.8703, 0.0039], ["O", 0.778, 0.054, 0.1324], ["O", 0.154, 0.2671, 0.0694], ["O", 0.7718, 0.6474, 0.0279], ["Ge", 0.5023, 0.751, 0.83], ["Ge", 0.5554, 0.4346, 0.5814], ["O", 0.9794, 0.116, 0.7158], ["O", 0.3822, 0.2275, 0.6314], ["O", 0.9659, 0.8495, 0.4837], ["Ge", 0.643, 0.2207, 0.4545], ["Ge", 0.2831, 0.1912, 0.2991], ["O", 0.1686, 0.3303, 0.6615], ["Ge", 0.4115, 0.371, 0.1918], ["O", 0.798, 0.5015, 0.2484], ["O", 0.0469, 0.6383, 0.4348], ["O", 0.1538, 0.7146, 0.6183], ["Ge", 0.4163, 0.122, 0.5326], ["Ge", 0.3737, 0.5748, 0.6637], ["O", 0.4205, 0.4426, 0.6209], ["O", 0.0873, 0.9178, 0.7201], ["Ge", 0.216, 0.6293, 0.1697], ["Ge", 0.462, 0.144, 0.1205], ["Ge", 0.0812, 0.8969, 0.4191], ["Ta", 0.5187, 0.6784, 0.456], ["O", 0.3163, 0.3302, 0.2912], ["Ge", 0.8537, 0.3571, 0.4864], ["O", 0.676, 0.0163, 0.9218], ["O", 0.3405, 0.6615, 0.1143], ["Ge", 0.4467, 0.9775, 0.7293], ["Ge", 0.604, 0.3706, 0.831], ["Ge", 0.1272, 0.7826, 0.7459], ["O", 0.7671, 0.2425, 0.5293], ["Ge", 0.6492, 0.1161, 0.8247], ["O", 0.0715, 0.0602, 0.1301], ["O", 0.2313, 0.6074, 0.3131], ["O", 0.7804, 0.4786, 0.4897], ["O", 0.6519, 0.4876, 0.8996], ["O", 0.8316, 0.6869, 0.397], ["O", 0.1909, 0.8124, 0.4233], ["O", 0.3369, 0.1272, 0.4149], ["O", 0.0828, 0.039, 0.4402], ["O", 0.4454, 0.168, 0.9765], ["O", 0.0299, 0.5016, 0.6909], ["O", 0.6826, 0.8548, 0.0916], ["O", 0.3378, 0.1157, 0.1814], ["O", 0.1204, 0.079, 0.9039], ["O", 0.8646, 0.3038, 0.8053], ["O", 0.5804, 0.3503, 0.4583], ["Ge", 0.3083, 0.8741, 0.9134], ["O", 0.427, 0.8072, 0.9452], ["O", 0.4547, 0.6301, 0.7698], ["Ta", 0.8687, 0.2074, 0.6825], ["O", 0.7499, 0.1203, 0.7201], ["O", 0.948, 0.2067, 0.9914], ["O", 0.6916, 0.1691, 0.3255], ["O", 0.2369, 0.9124, 0.0341], ["O", 0.256, 0.5427, 0.7373], ["O", 0.5309, 0.0893, 0.756], ["O", 0.6272, 0.7308, 0.8862], ["O", 0.8179, 0.2772, 0.1688], ["O", 0.6529, 0.2488, 0.8873], ["O", 0.5113, 0.8515, 0.7296], ["O", 0.9223, 0.3418, 0.361], ["O", 0.0577, 0.924, 0.2686], ["Ge", 0.3877, 0.2922, 0.9351], ["Ge", 0.6697, 0.9933, 0.0667], ["O", 0.0452, 0.4052, 0.9318], ["O", 0.3411, 0.9848, 0.829], ["O", 0.562, 0.654, 0.1037], ["O", 0.4674, 0.3723, 0.851], ["Ge", 0.1032, 0.403, 0.0678], ["O", 0.0039, 0.4239, 0.17], ["Ge", 0.655, 0.7274, 0.0305], ["Ge", 0.2628, 0.239, 0.7077], ["Ge", 0.9532, 0.6144, 0.7366], ["Ge", 0.9238, 0.3354, 0.9356], ["O", 0.3978, 0.996, 0.5944], ["O", 0.9177, 0.1149, 0.3082], ["O", 0.8517, 0.5554, 0.8132], ["O", 0.356, 0.3715, 0.0563], ["Ge", 0.0759, 0.1558, 0.0224], ["O", 0.8353, 0.4244, 0.0069], ["O", 0.2015, 0.112, 0.6835], ["Ge", 0.1005, 0.054, 0.7599], ["Ge", 0.7784, 0.5346, 0.9351], ["O", 0.0253, 0.7122, 0.8136]]}, "run_times": ["r²SCAN and HSE06 on the channel's crystal in our DFT code (4 atoms): 11 s on 16 vCPUs (Intel Xeon).", "melt, quench and vibrations of the glass with PET-MAD, 6 runs (113 atoms): 2,566 to 3,112 s each on 4 vCPUs (AMD EPYC).", "r²SCAN relaxation of the glass in our DFT code, 6 runs (113 atoms): 136 to 574 s each on 16 vCPUs (AMD EPYC, Intel Xeon).", "levels of the glass in our DFT code, once with HSE06 and twice with dielectric-dependent PBE0, 6 runs (113 atoms): 417 to 1,131 s each on 16 vCPUs (AMD EPYC, Intel Xeon).", "melt and quench of the insulator on the channel with PET-MAD, 10 runs (296 atoms): 985 to 4,367 s each on 16 vCPUs (AMD EPYC, Intel Xeon).", "r²SCAN relaxation of the stack in our DFT code, 10 runs (386 atoms): 603 to 1,067 s each on 16 vCPUs (Intel Xeon)."]}